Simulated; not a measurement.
{"formula": "Ba2CaGa3Sn4", "space_group": "P-4m2", "property": "relaxed structure and formation energy", "method": {"name": "r²SCAN", "program": "dft", "known_error": "On alloys and other crystals with few anions or none in our tests, it missed measured formation enthalpies by 0.05 eV per atom and volumes by 1.5% on average. Its competing phases and elements may have used any of our builds. Put on one zero, their energies agreed within 0.13 meV per atom in nine of ten, but about one magnetic run in fifty ended in another state."}, "notes": ["A learned potential took the relaxation's first steps, and DFT finished it. No distortion of lower symmetry was looked for, except any that an order of spins or orbitals brings, so the crystal may be unstable against one.", "The values with spin–orbit coupling rest on a further run, with no atom moved. All the others leave it out.", "The hull is built from a list of measured and predicted phases of these elements, in the same method. Most of those were relaxed by a learned potential and then loosely by DFT, which in a few left the potential's cell as it was.", "The states at the Fermi level are averaged over about 0.1 eV.", "A label such as Ga1 counts that element's sites, in the structure's order.", "The formation energy is relative to bcc Ba, fcc Ca, α-Ga and grey Sn.", "Our list of phases has no other structure of this formula, so none was compared.", "r²SCAN puts grey tin, the reference for Sn, about 0.1 eV per atom too far below white tin, the metal (against the real difference in Mehl et al., arXiv:2010.07168). So a metal's formation energy can be about 0.1 eV too high for each Sn atom, as our fit to measured intermetallics also finds, with a wide scatter. That changes its energy above the hull only where elemental Sn is a competing phase."], "values": {"formation_energy_eV_per_atom": -0.483, "energy_above_hull_meV_per_atom": 136, "cohesive_energy_eV_per_atom": 3.25, "band_gap_eV": 0.0, "states_at_fermi_level_per_eV_per_atom": 0.47, "unenhanced_sommerfeld_coefficient_mJ_per_K2_per_mol_of_atoms": 1.1, "density_g_per_cm3": 5.64, "volume_Å3_per_atom": 29.39, "magnetic_order": "none", "formation_energy_with_spin_orbit_eV_per_atom": -0.483, "band_gap_with_spin_orbit_eV": 0.0, "states_at_fermi_level_with_spin_orbit_per_eV_per_atom": 0.47, "dimensions_of_bonding": 3, "is_polar": false, "nearest_neighbours_Å": {"Ga–Sn": 2.79, "Ca–Sn": 3.08, "Ba–Ga": 3.69}, "neighbours": {"Ba": "6 Ga (4 at 3.69 and 2 at 4.11 Å), 8 Sn (4 at 3.71 and 4 at 3.80 Å) and 2 Ca at 4.11 Å", "Ca": "4 Sn at 3.08 Å, 4 Ga at 3.43 Å and 4 Ba at 4.11 Å", "Ga1": "4 Sn at 3.08 Å, 4 Ca at 3.43 Å and 4 Ba at 4.11 Å", "Ga2": "5 Sn (1 at 2.79 and 4 at 2.89 Å) and 4 Ba at 3.69 Å", "Sn1 and Sn2": "4 Ga at 2.89 Å, 4 Sn at 3.43 Å and 4 Ba at 3.80 Å [distorted cuboctahedron]", "Sn3": "3 Ga (1 at 2.79 and 2 at 3.08 Å), 2 Ca at 3.08 Å and 4 Ba at 3.71 Å"}, "lowest_mixture_of_other_formulas": [{"formula": "BaSn2", "space_group": "P-3m1", "share_of_atoms": 0.45, "formation_energy_eV_per_atom": -0.696, "structure_is_from": "the Materials Project"}, {"formula": "CaGaSn", "space_group": "P6_3/mmc", "share_of_atoms": 0.3, "formation_energy_eV_per_atom": -0.595, "structure_is_from": "the Materials Project"}, {"formula": "BaGa4", "space_group": "I4/mmm", "share_of_atoms": 0.25, "formation_energy_eV_per_atom": -0.509, "structure_is_from": "the Materials Project"}], "energy_above_that_mixture_meV_per_atom": 136}, "structure": {"cell": {"a": 4.848, "c": 12.503}, "sites": [["Ba", "2g", 0, 0.5, 0.2658], ["Ca", "1a", 0, 0, 0], ["Ga", "1b", 0.5, 0.5, 0], ["Ga", "2g", 0, 0.5, 0.6252], ["Sn", "1c", 0.5, 0.5, 0.5], ["Sn", "1d", 0, 0, 0.5], ["Sn", "2g", 0, 0.5, 0.8482]], "relaxed_in": "r²SCAN", "before_relaxation": {"source": "a calculated one from the Alexandria database", "space_group": "P-4m2", "cell": {"a": 4.919, "c": 12.467}, "sites": [["Ba", "2g", 0, 0.5, 0.2663], ["Ca", "1a", 0, 0, 0], ["Ga", "1b", 0.5, 0.5, 0], ["Ga", "2g", 0, 0.5, 0.6248], ["Sn", "1c", 0.5, 0.5, 0.5], ["Sn", "1d", 0, 0, 0.5], ["Sn", "2g", 0, 0.5, 0.8483]]}}, "notes_on_the_results": {"notes": ["No moments survive from a start with parallel spins."]}, "run_times": {"relaxation_and_ground_state": ["The learned potential PET-MAD, first guess at the structure, which DFT may not use (10 atoms): 10 s on 4 vCPUs (AMD EPYC).", "r²SCAN single point, 4 runs (10 atoms): from 12 s (100 k-points, light settings) to 32 s (300 k-points) on 4 vCPUs (Intel Xeon), summing to 92 s.", "r²SCAN relaxation (10 atoms, 128 k-points, 9 steps): 15 s on 16 vCPUs (AMD EPYC).", "r²SCAN single point with band energies (10 atoms, 144 k-points, bands at 102 k-points): 16 s on 16 vCPUs (Intel Xeon).", "r²SCAN single point with density of states (10 atoms, 72 k-points, 576-point k-mesh for the density of states): 48 s on 4 vCPUs (Intel Xeon).", "r²SCAN+SOC single point with density of states (10 atoms, 72 k-points, 576-point k-mesh for the density of states): 21 s on 16 vCPUs (AMD EPYC).", "Together these used 24 vCPU-minutes."]}}